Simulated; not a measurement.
{"formula": "GaNb(PO4)2(SO4)", "space_group": "Cc", "property": "second-order optical susceptibility", "method": {"name": "r²SCAN perturbation theory to third order, for the electrons at low frequency with the ions held", "program": "The DFT code, with our own scripts for the figures over directions", "known_error": "In our tests on 17 crystals with gaps over 1.5 eV in r²SCAN, a main entry was typically 15% from the one measured with infrared light and at worst 3 times it, in NaNO₂, and small entries were far rougher."}, "notes": ["The response has local fields but no excitons, and keeps r²SCAN's own gap, which is about 3.3 eV on its k-mesh, though a mesh can miss the band edges.", "d is half of χ⁽²⁾, in Voigt's notation with x along a, y along b and z normal to both. Symmetry, and Kleinman's at low frequency, gives the entries that aren't listed, and all change sign in the inverted crystal.", "A powder's d is Kurtz and Perry's root mean square over orientations, which ignores phase matching. The largest d is a size, without its sign.", "The remaining notes are on the crystal's structure and ground state.", "In a wide-gap oxide of Ti, V, Nb, Ta, Mo or W, the gap in r²SCAN is typically 0 to 15% below the measured edge of absorption, by our tests."], "caution": "Some of these results are doubtful; see the notes after them.", "values": {"powder_d_pm_per_V": 2.49, "largest_d_with_pump_and_harmonic_polarised_alike_pm_per_V": 3.51, "light_polarised_for_that_d": "at θ = 9° from z and φ = 0° from x", "d_pm_per_V": {"d33": -3.21, "d31": 2.03, "d11": 2.01, "d12": -1.99, "d32": 1.63, "d13": -1.23}, "refractive_indices_for_light_polarised": {"at θ = 19° from z and φ = 180° from x": 1.722, "along b": 1.754, "at θ = 71° from z and φ = 0° from x": 1.773}, "miller_ratio_pm_per_V": 0.284}, "structure": {"cell": {"a": 14.793, "b": 8.553, "c": 8.835, "beta": 124.46}, "sites": [["Ga", "4a", -0.0067, 0.2482, -0.0013], ["Nb", "4a", 0.2157, 0.2589, 0.644], ["P", "4a", 0.0944, 0.4709, 0.8119], ["P", "4a", 0.4637, 0.4081, 0.8041], ["S", "4a", 0.2527, 0.1081, 0.3243], ["O", "4a", 0.0393, 0.3662, 0.8701], ["O", "4a", 0.0178, 0.4278, 0.1504], ["O", "4a", 0.0705, 0.1703, 0.4668], ["O", "4a", 0.1493, 0.1725, 0.1762], ["O", "4a", 0.1833, 0.427, 0.4768], ["O", "4a", 0.1658, 0.3689, 0.7686], ["O", "4a", 0.2692, 0.1291, 0.5046], ["O", "4a", 0.2532, 0.0656, 0.8017], ["O", "4a", 0.3413, 0.1763, 0.32], ["O", "4a", 0.3668, 0.3268, 0.7998], ["O", "4a", 0.4642, 0.4202, 0.3368], ["O", "4a", 0.4488, 0.3765, 0.6237]], "relaxed_in": "r²SCAN", "starting_structure": "a calculated one from the Materials Project"}, "ground_state": {"method": "r²SCAN", "program": "dft", "energy_above_hull_meV_per_atom": 23, "magnetic_order": "none"}, "notes_on_the_results": {"notes": ["Miller's ratio is the powder's d over the cube of the mean linear susceptibility. The run bounds its own numerical error at 0.01 pm/V in an entry of d.", "A vibration at Γ is imaginary, at 33i cm⁻¹, so in r²SCAN the crystal would distort, unless zero-point motion or heat holds it. The values are for the structure as it stands."]}, "run_times": {"this_property": ["r²SCAN DFPT Raman tensors and χ⁽²⁾ with their ground state (34 atoms, 2×2×2 k-mesh, 3×3×3 k-mesh for the density and further k-points of its own for the field's response): 3.6 min on 16 vCPUs (Intel Xeon)."]}}